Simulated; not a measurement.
{"formula": "SrWN3", "space_group": "C2/m", "property": "refractive index and optical absorption", "method": {"name": "r²SCAN by independent particles, moved to HSE06's gap, without excitons, local fields, phonons or spin–orbit coupling", "program": "dft", "known_error": "In our tests on 54 crystals with direct gaps over 1.2 eV, it missed the refractive index measured below the gap by 3% on average, while Abbe numbers were about a quarter too high, and absorption near the edge was often only half the measured."}, "notes": ["If p, d or f levels of W form a band edge, spin–orbit coupling mixes them, which can brighten a weak or forbidden transition, though not one that parity forbids, and can shrink the spread between polarisations.", "The onsets share the error of HSE06's gap. In our tests on 150 semiconductors to which it gave 1 to 4 eV, HSE06 missed the measured gap by 0.3 eV on average, and was up to about 1 eV too narrow in ionic ones.", "Coordinates of k are in the reciprocal axes of the conventional cell.", "The remaining notes are on the crystal's structure and ground state.", "The gap in r²SCAN is typically 20 to 30% too narrow, by our tests."], "values": {"refractive_index_at_long_wavelengths": 2.58, "electronic_permittivity": 6.67, "refractive_index_at_589_nm": 2.96, "refractive_index_at_589_nm_by_polarisation": {"along b": 2.6, "at 25° from c": 2.6, "at 11° from a": 3.58}, "birefringence_at_long_wavelengths": 0.44, "birefringence_at_589_nm": 0.984, "abbe_number": null, "onset_of_direct_absorption_at_1_per_μm_eV": 2.3, "onset_above_band_gap_eV": 0.12, "onset_of_direct_absorption_at_10_per_μm_eV": 2.36, "direct_absorption_at_589_nm_per_μm": 0, "efficiency_of_an_ideal_solar_cell_0.5_μm_thick_by_direct_absorption_percent": 15.3}, "structure": {"cell": {"a": 12.266, "b": 3.813, "c": 6.681, "beta": 103.6}, "sites": [["Sr", "4i", 0.1171, 0, 0.3356], ["W", "4i", 0.348, 0, 0.1301], ["N", "4i", 0.1796, 0, 0.9758], ["N", "4i", 0.3458, 0, 0.3947], ["N", "4i", 0.5022, 0, 0.1067]], "relaxed_in": "r²SCAN", "starting_structure": "a calculated one from the Alexandria database"}, "ground_state": {"method": "r²SCAN", "program": "dft", "energy_above_hull_meV_per_atom": 71, "magnetic_order": "none"}, "notes_on_the_results": {"notes": ["Every transition is moved up by 0.64 eV, which makes the least direct gap 2.30 eV, as in HSE06. The band gap in HSE06 is 2.18 eV, and without phonons nothing is absorbed between the two.", "The transition across r²SCAN's least direct gap, at the zone-boundary point k = (0.5, 0.5, 0), is weak: its Kane energy 2|p|²/m is 0.84 eV, as a mean over polarisations. The first transition at that point whose mean Kane energy is 1 eV or more lies 2.65 eV higher. But absorption is strong just above that gap, so the transition across the least direct gap doesn't describe the edge.", "Some polarisation reaches 1 per μm at 2.30 eV, and at 2.97 eV all of them do, a spread of 0.66 eV. The first polarisation lies at 6° from a and the last nearly perpendicular to the ab plane, 90° apart.", "Up to 9 eV, the mean ε₂, smoothed by 0.1 eV, has peaks of 4.3 at 2.5 eV, 4.2 at 3.5 eV, 7.0 at 5.5 eV and 6.5 at 6.8 eV.", "The mean index rises by 0.1277 from 656 to 486 nm, for an Abbe number of 15.4, which doesn't count, since the crystal absorbs at or near those wavelengths.", "Sunlight (AM1.5G) offers 11.0 mA/cm² above the band gap of 2.18 eV, of which a film 500 nm thick on a mirror, with no reflection at its front, absorbs 8.9 by direct transitions. With only the radiative loss of a perfect absorber with that gap, a film's efficiency would be 15.3%.", "The remaining notes are on the crystal's structure and ground state.", "Another structure of this formula, one from the Materials Project in space group P1, lies 20 meV per atom below the crystal."]}, "run_times": {"this_property": ["HSE06 single point with band energies (10 atoms, 72 k-points, bands at 3 k-points): 16 s on 16 vCPUs (AMD EPYC).", "r²SCAN single point with independent-particle optics (10 atoms, 120 k-points, 60-point k-mesh for the optics, 92 bands, k·p interpolation between the k-points): 40 s on 4 vCPUs (AMD EPYC).", "r²SCAN single point with independent-particle optics (10 atoms, 120 k-points, 1 k-point for the optics, 36 empty bands): 13 s on 4 vCPUs (AMD EPYC).", "Together these used 7.8 vCPU-minutes."]}}